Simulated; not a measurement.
{"material": "amorphous Hf₅₇Al₄₃ oxynitride with 23% N", "family": "amorphous high-κ oxides", "design": {"base": "Hf", "second": "Al", "second_percent": 43, "third": null, "third_percent": 0, "fourth": null, "fourth_percent": 0, "nitrogen": 23}, "nominal_atomic_percent": {"Al": 16.53, "Hf": 21.92, "N": 14.16, "O": 47.39}, "method": "One cell of this glass, which learned potentials quenched from the melt and DFT then relaxed. One cell's values scatter about the glass's. Springs kept the hot anions from pairing. So fast a quench leaves more disorder than a real glass has, and the composition may really crystallise or unmix. VASP then calculated the cells in r²SCAN+rVV10 at one k-point, without spin. A cell counts as relaxed if no force is over 0.15 eV/Å. A learned potential proposes how the ions follow a strain or a field, and directions in which it slides are pinned. That can leave one cell's modulus a fifth too high. The moduli are Voigt's averages, an upper bound. Neighbours are counted within 1.32 times the cation's usual distance to its three nearest anions, and their means are over the cations. The mean bond length averages each kind of bond's median. The formation energy is from the elements' crystals and molecules, whose runs had their own cutoff and k-meshes, with no correction. The electrons' responses are plain r²SCAN's. The spectrum is of independent electrons on a finer mesh, with the empty bands raised by HSE06's shift. Tauc's line is fitted where α is 30,000 to 200,000 per cm, and no gap is given where it ends well below the cells' lowest transitions. The index is at 633 nm, from ε∞ in a finite field, with that spectrum's dispersion.", "check_against_measurements": {"summary": "Against measurements on dense films and bulk glasses of oxides and oxynitrides, this method's mean error, and its root-mean-square error in a change, were: density 1% low and 5% (45 cases); Young's modulus 18% low and 21% (29 cases); index 1% high and 3% (34 cases); dielectric constant κ 3% low and 37% (76 cases); Tauc gap 13% low and 23% (31 cases, and 1 with no value). Over amorphous materials of all sorts, they were 1% high and 2% for 50 bond lengths, and 1% high and 13% for 53 coordination numbers. No formation energy or thermal conductivity was compared.", "properties": {"density": {"bar": "met", "least_change_taken_as_resolved": "12%"}, "Young's modulus": {"bar": "missed, with an error in a change of 21% (23% among films), against a bar of 11% and 64% for predicting no change", "least_change_taken_as_resolved": "26%"}, "refractive index": {"bar": "missed, with an error in a change of 4.1% among films, against a bar of 3.5% and 19% for predicting no change", "least_change_taken_as_resolved": "7%"}, "dielectric constant κ": {"bar": "missed, with an error in a change of 37% (45% among films), against a bar of 15% and 90% for predicting no change", "least_change_taken_as_resolved": "57%"}, "Tauc gap": {"bar": "missed, with an error in a change of 23%, against a bar of 9% and 39% for predicting no change", "least_change_taken_as_resolved": "26%"}, "mean bond length": {"bar": "missed, with an error in a change of 2.7% among films, against a bar of 2% and 22% for predicting no change", "least_change_taken_as_resolved": "4%"}, "mean coordination number": {"bar": "missed, with an error in a change of 13% (15% among films), against a bar of 10% and 69% for predicting no change", "least_change_taken_as_resolved": "17%"}}}, "atoms_in_the_cell": {"Al": 16, "Hf": 22, "N": 14, "O": 47}, "density_g_per_cm3": 7.458, "youngs_modulus_gpa": 158.221, "mean_coordination": 5.395, "mean_bond_length_angstrom": 2.019, "formation_energy_ev_per_atom": -3.022, "bulk_modulus_gpa": 130.442, "shear_modulus_gpa": 60.956, "failures": [], "structure_from_the_learned_potential": {"cubic_cell_side_angstrom": 10.606, "positions_angstrom": {"Al": [[1.518, 9.538, 8.592], [6.339, 6.853, 6.525], [1.356, 2.229, 10.42], [3.6, 8.61, 6.729], [7.408, 6.587, 9.46], [3.82, 4.301, 6.426], [8.851, 7.199, 1.137], [8.164, 0.281, 2.658], [6.016, 10.026, 6.124], [10.237, 1.193, 7.94], [9.963, 9.685, 5.068], [3.208, 1.537, 7.904], [6.339, 4.34, 5.641], [3.501, 8.366, 9.929], [2.565, 6.239, 9.077], [10.373, 6.513, 9.775]], "Hf": [[5.186, 4.213, 9.027], [6.666, 1.421, 8.401], [8.841, 9.068, 7.799], [3.647, 6.98, 4.206], [4.973, 5.92, 1.297], [8.169, 5.287, 3.462], [3.782, 0.323, 0.383], [5.327, 1.551, 4.222], [1.746, 7.569, 1.636], [6.486, 2.858, 1.214], [0.064, 9.928, 0.472], [0.966, 3.947, 7.728], [8.903, 3.525, 9.562], [9.526, 6.338, 6.788], [0.875, 5.119, 4.467], [3.069, 3.439, 2.338], [1.602, 1.861, 5.323], [2.463, 10.006, 3.575], [10.409, 2.769, 2.258], [6.89, 9.805, 0.109], [6.89, 8.394, 3.698], [8.746, 1.929, 5.556]], "N": [[7.715, 7.048, 7.761], [2.59, 2.893, 6.796], [8.252, 7.13, 2.781], [2.716, 8.002, 8.252], [0.199, 2.574, 9.126], [10.353, 10.128, 8.938], [5.612, 4.974, 7.154], [10.528, 7.649, 0.595], [3.211, 6.777, 0.196], [1.506, 3.192, 3.738], [10.52, 2.514, 6.349], [6.885, 3.201, 9.664], [2.196, 9.621, 10.402], [7.271, 10.117, 8.7]], "O": [[7.654, 7.913, 0.014], [8.752, 2.96, 0.986], [4.809, 2.505, 2.517], [9.83, 8.237, 6.015], [10.194, 7.521, 8.394], [5.804, 1.036, 0.132], [9.35, 0.085, 6.478], [9.431, 1.631, 3.605], [1.954, 0.314, 7.524], [8.62, 9.782, 3.947], [3.007, 5.345, 5.214], [0.85, 5.553, 6.498], [8.759, 10.506, 0.985], [9.549, 5.588, 4.954], [2.757, 8.641, 5.147], [3.025, 0.74, 2.075], [5.565, 10.128, 4.404], [10.016, 4.657, 2.757], [9.464, 4.685, 7.993], [4.948, 3.353, 5.171], [7.717, 3.519, 4.969], [1.583, 3.489, 1.011], [0.841, 10.591, 4.714], [7.003, 8.588, 5.859], [0.93, 9.369, 2.321], [3.238, 4.839, 8.265], [8.541, 2.046, 7.979], [4.591, 10.025, 7.142], [3.586, 5.307, 2.641], [3.379, 1.004, 4.617], [5.388, 7.112, 3.018], [4.585, 3.991, 0.52], [5.863, 5.971, 9.981], [1.514, 6.655, 3.415], [6.695, 1.132, 6.173], [6.859, 5.956, 5.007], [0.503, 1.23, 1.001], [4.914, 9.22, 10.484], [4.706, 7.39, 6.002], [6.666, 4.713, 2.062], [1.033, 5.42, 9.367], [3.303, 8.433, 2.622], [2.907, 1.677, 9.757], [4.825, 2.243, 8.166], [6.982, 1.598, 2.848], [8.817, 5.714, 10.348], [6.767, 9.647, 2.16]]}}, "structure_relaxed_by_dft": {"cubic_cell_side_angstrom": 10.572, "positions_angstrom": {"Al": [[1.442, 9.443, 8.584], [6.284, 6.833, 6.562], [1.392, 2.173, 10.36], [3.509, 8.636, 6.69], [7.386, 6.54, 9.462], [3.814, 4.255, 6.403], [8.823, 7.145, 1.154], [8.14, 0.279, 2.665], [5.948, 10.039, 6.174], [10.288, 1.132, 7.891], [9.947, 9.649, 5.058], [3.283, 1.355, 7.758], [6.323, 4.361, 5.642], [3.481, 8.32, 9.888], [2.546, 6.203, 9.032], [10.324, 6.477, 9.732]], "Hf": [[5.13, 4.172, 9.022], [6.667, 1.444, 8.375], [8.753, 9.016, 7.75], [3.635, 6.972, 4.179], [4.982, 5.906, 1.314], [8.158, 5.265, 3.46], [3.778, 0.313, 0.363], [5.346, 1.563, 4.224], [1.748, 7.556, 1.595], [6.498, 2.843, 1.21], [0.019, 9.886, 0.479], [1.018, 3.916, 7.708], [8.909, 3.485, 9.515], [9.494, 6.295, 6.764], [0.905, 5.112, 4.447], [3.087, 3.406, 2.29], [1.588, 1.861, 5.268], [2.459, 9.994, 3.525], [10.401, 2.765, 2.222], [6.854, 9.76, 0.126], [6.88, 8.384, 3.764], [8.739, 1.931, 5.549]], "N": [[7.686, 7.009, 7.762], [2.613, 2.814, 6.752], [8.228, 7.127, 2.813], [2.696, 7.964, 8.211], [0.223, 2.538, 9.081], [10.264, 10.069, 8.946], [5.556, 5.008, 7.141], [10.489, 7.621, 0.589], [3.208, 6.726, 0.172], [1.508, 3.207, 3.69], [10.499, 2.554, 6.298], [6.868, 3.206, 9.627], [2.176, 9.55, 10.383], [7.189, 10.078, 8.657]], "O": [[7.632, 7.882, 0.034], [8.715, 2.928, 0.982], [4.838, 2.505, 2.519], [9.775, 8.189, 5.972], [10.17, 7.5, 8.354], [5.791, 1.032, 0.15], [9.353, 0.089, 6.46], [9.434, 1.635, 3.588], [1.801, 0.293, 7.504], [8.58, 9.769, 3.97], [3.016, 5.341, 5.209], [0.862, 5.531, 6.486], [8.703, 10.485, 0.993], [9.544, 5.531, 4.935], [2.717, 8.635, 5.099], [2.987, 0.82, 2.025], [5.527, 10.093, 4.439], [9.982, 4.663, 2.707], [9.451, 4.676, 7.994], [4.949, 3.356, 5.16], [7.688, 3.523, 4.964], [1.597, 3.454, 0.972], [0.844, 10.556, 4.679], [7.005, 8.646, 5.958], [0.923, 9.343, 2.315], [3.181, 4.767, 8.228], [8.546, 2.023, 7.949], [4.399, 10.192, 7.111], [3.588, 5.292, 2.637], [3.375, 1.036, 4.551], [5.378, 7.1, 3.033], [4.558, 3.961, 0.518], [5.836, 5.933, 9.958], [1.534, 6.66, 3.396], [6.662, 1.153, 6.165], [6.862, 5.99, 5.028], [0.498, 1.216, 0.98], [4.896, 9.165, 10.443], [4.708, 7.493, 5.99], [6.65, 4.704, 2.054], [1.025, 5.388, 9.348], [3.315, 8.43, 2.579], [2.925, 1.594, 9.655], [4.826, 2.255, 8.11], [6.99, 1.597, 2.873], [8.785, 5.679, 10.343], [6.735, 9.604, 2.19]]}}, "run_times": ["melt and quench on the learned potential PET-MAD-S 1.6 (with VASP's single points, to correct its pressure), 6 runs (96 to 104 atoms): 4,030 to 7,726 s each on 4 vCPUs (AMD EPYC, Intel Xeon).", "r²SCAN+rVV10 relaxation in VASP, 6 runs (96 to 104 atoms): 230 to 522 s each on 16 vCPUs (AMD EPYC, Intel Xeon).", "r²SCAN response to a field in VASP, 4 runs (96 to 104 atoms): 817 to 2,338 s each on 16 vCPUs (AMD EPYC, Intel Xeon).", "r²SCAN+rVV10 force constants in VASP, 4 runs (96 to 104 atoms): 442 to 661 s each on 16 vCPUs (AMD EPYC, Intel Xeon).", "r²SCAN+rVV10 elastic constants in VASP, 6 runs (96 to 104 atoms): 572 to 2,101 s each on 16 vCPUs (AMD EPYC, Intel Xeon).", "HSE06 levels in VASP, 4 runs (96 to 104 atoms): 149 to 360 s each on 16 vCPUs (AMD EPYC).", "r²SCAN optical spectrum in VASP, 4 runs (96 to 104 atoms): 556 to 817 s each on 16 vCPUs (AMD EPYC, Intel Xeon)."]}